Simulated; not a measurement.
{"formula": "La2ZrN2Se2", "space_group": "I4/mmm", "property": "dielectric response", "method": {"name": "r²SCAN perturbation theory, at 0 K", "program": "dft", "known_error": "In our tests against measurements, in r²SCAN, electronic permittivities over 5, in transition metals' compounds, were typically 16% too high (12 crystals)."}, "notes": ["In our tests on crystals that have gaps under 1.5 eV and no Pb or Bi, the electronic permittivity was up to 40% off.", "The indices and the reflectance, at normal incidence, hold well below the gap and above the vibrations, and the polarisability is by Clausius and Mossotti's relation. A single permittivity is a mean over directions, and the single index and the reflectance follow from the mean electronic permittivity. The principal indices are listed lowest first, and the birefringence is their spread.", "Tensors have x along a and y in the plane of a and b, and a Born tensor is that of the atom at its site's listed position, with a row for each direction of the field.", "The listed frequencies are harmonic, at Γ and transverse, with each degenerate set given once, and a negative one is imaginary. Stability away from Γ wasn't calculated."], "caution": "Some of these results are doubtful; see the notes after them.", "values": {"static_permittivity": null, "electronic_permittivity": 8.97, "ionic_permittivity": null, "refractive_index": 3.0, "principal_refractive_indices": [2.94, 3.022, 3.022], "birefringence": 0.082, "reflectance_below_the_gap": 0.249, "electronic_polarisability_Å3_per_formula_unit": 24.7, "static_permittivity_tensor": null, "electronic_permittivity_tensor": [[9.13, 0, 0], [0, 9.13, 0], [0, 0, 8.64]], "born_charges_e": [{"site": "La", "mean": 4.16, "tensor": [[4.17, 0, 0], [0, 4.17, 0], [0, 0, 4.13]]}, {"site": "Zr", "mean": 6.67, "tensor": [[7.52, 0, 0], [0, 7.52, 0], [0, 0, 4.96]]}, {"site": "N", "mean": -4.76, "tensor": [[-4.28, 0, 0], [0, -6.71, 0], [0, 0, -3.29]]}, {"site": "Se", "mean": -2.73, "tensor": [[-2.43, 0, 0], [0, -2.43, 0], [0, 0, -3.33]]}], "infrared_active_frequencies_cm-1": [-150, 102, 109, 163, 173, 314, 521], "permittivity_that_each_adds": null, "other_optical_frequencies_cm-1": [-110, 79, 127, 156, 198], "highest_polar_longitudinal_frequency_cm-1": 615}, "structure": {"cell": {"a": 4.3, "c": 15.419}, "sites": [["La", "4e", 0, 0, 0.3863], ["Zr", "2a", 0, 0, 0], ["N", "4c", 0, 0.5, 0], ["Se", "4e", 0, 0, 0.1784]], "relaxed_in": "r²SCAN", "starting_structure": "a calculated one from the Alexandria database"}, "ground_state": {"method": "r²SCAN", "program": "dft", "energy_above_hull_meV_per_atom": 39, "magnetic_order": "none"}, "notes_on_the_results": {"notes": ["The least direct gap is only 0.99 eV in r²SCAN, whose gaps are usually too narrow, so the electronic permittivity and the figures that grow with it may be too large. In our tests r²SCAN's ε∞ was 7% above measurement in GaAs, but 29% in Cu₂O, whose band edge has d states.", "The static permittivity is too unsure to count as a result. A vibration at Γ is imaginary, at 150i cm⁻¹, so in r²SCAN the crystal would distort, unless zero-point motion or heat holds it. The ions' response holds only at a minimum. Moving the atoms along the vibration at 150i cm⁻¹ would lower the space group to Imm2 or Fmm2, or further, depending on how its components are combined. From the electrons and the real vibrations alone, the static permittivity would be 20.5 in the plane of a and b and 44.6 along c, with a mean of 28.5. That leaves out a polar vibration that came out imaginary or at zero, so a real crystal's value may be far higher for a field along that vibration's dipole.", "The lowest optical vibration's kinetic energy is 94% N, and the highest one's 99% N.", "The structure's symmetry forbids piezoelectricity.", "The remaining notes are on the crystal's structure and ground state.", "At its size, the gap in r²SCAN is typically 20 to 40% too narrow, by our tests, and can be under half the real one."]}, "run_times": {"this_property": ["r²SCAN DFPT Γ-point phonons, permittivity and Born charges with their ground state (7 atoms, 147 k-points, 10×10×10 k-mesh for the density and further k-points of its own for the field's response): 28 s on 16 vCPUs (AMD EPYC)."]}}